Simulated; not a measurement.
{"fragment": "CHOH", "formula": "CH2O", "covered_by": "(MeCp)*, 3 in the cell, or 1.9 a nm²", "abbreviations": {"MeCp": "methylcyclopentadienyl, C6H7"}, "face": "Ir(111)", "about": "Part of a network of reactions for the thermal atomic layer deposition of Ir on itself. The slab was cut from the crystal at rev-vdW-DF2's lattice (a = 3.859 Å), and is 11.1 Å thick, with its lowest 67% of atoms held. In rev-vdW-DF2's tests of this slab with Cl, CO and an adatom, a finer k-mesh than the energies' moved an energy of adsorption by up to 0.02 eV (1.0%), a wider cell (where the site was the same) by 0.05 eV (2.3%), and more held layers by 0.06 eV (2.9%), where the percentages are of those energies' mean size.", "method": "Plane-wave PAW DFT in our DFT code. rev-vdW-DF2 made the structures and vibrations, from starts that learned potentials proposed, and r²SCAN+rVV10, optB88-vdW and RPBE are single points on those structures. optB88-vdW is close kin to rev-vdW-DF2, so their agreement shows little. RPBE has no dispersion, so it binds large fragments too weakly, to the slab and to each other. A star marks what is adsorbed. Energies are electronic, with no zero-point energy unless they say so. PET-MAD ran with D3 dispersion. The slab is Ir150, with its lowest 100 atoms held, in a cell of 1.61 nm² by 27.5 Å, with a dipole correction. Its k-mesh is 2×2 shifted for structures and 3×3 shifted for energies, which are extrapolated from a Gaussian smearing of 0.2 eV. Each energy had a search for lower electronic states. rev-vdW-DF2's also tested for a magnet, and the other methods have spin only where it found one. In a bond or a structure the slab's atoms are marked (s) and the layer's (l), and z is from the slab's highest atom under the layer alone. Atoms count as bonded within 1.22 times the sum of their covalent radii plus 0.1 Å, and hollows of different stacking aren't told apart. Wavenumbers are with the slab held still, so by the reduced mass the stretch of a bond to one of its atoms is too low, by up to about half where that atom is much the lighter. The layer is held still too, so the stretch of a heavy atom's bond to one of its light atoms can be several times too low. The layer's copies are spectators, and whatever the equation names is added to them. Every structure has that same count, which stay whole on the slab but are arranged anew, and its energy is taken against the layer alone, as its own search arranged it, which needn't be the lowest way. What is added can squeeze the spectators into the rest of a small cell, which can cost more than on a wide face at this coverage. Only a metal atom that is added, bare or in a complex, may bond to spectators, and not if one of its ligands is their like. Any other bond to one counts as another species, and so as another step. Whether such a layer would form, or last at a process's temperature, isn't tested here.", "the_layer_alone_in_rev-vdW-DF2": {"copies_by_their_bonds": {"C to 1 Ir (×5)": 3}}, "known_errors": ["Against 9 binding energies of H, O and small molecules on Ru, Rh and Ir, derived from measurements, the mean absolute error was 0.33 eV (29% of the mean size) in rev-vdW-DF2, 0.49 (43%) in r²SCAN+rVV10, 0.33 (29%) in optB88-vdW and 0.29 (25%) in RPBE. In rev-vdW-DF2, all of them were too strong. RPBE's error is mostly that of NH₃ and two alkanes, which it binds too weakly or not at all. In rev-vdW-DF2, 7 differences between them of over 0.2 eV (0.61 on average) were 25% off, and 100% had the right sign. So rev-vdW-DF2 missed our pass mark (0.2 eV and 25%, with differences under 50% off and 85% right in sign). Trends between faces are barely tested. No measured case had a halogen, a precursor or a large ligand, or was on Mo or a compound.", "That check is of clean faces. Among spectators only two values were checked, water's binding among O on Ru and CO's barrier to burning among O on Rh (with 0.44 of a layer, against the measured 0.5), and the mean absolute error was 0.18 eV (20% of the mean size) in rev-vdW-DF2, 0.33 (37%) in r²SCAN+rVV10, 0.18 (21%) in optB88-vdW and 0.27 (30%) in RPBE. These are too few for a pass.", "A lower arrangement may exist. A fragment that is no step's reactant has seldom had such a start.", "Of 161 random states and tops on covered faces, a search twice as long from another seed found one lower by over 0.1 eV for 29 (18%), by 1.12 eV at most, and only a higher one for 25. It found one for 1 of the 2 that had none.", "In 14 random cases with no spin in the narrower cells, VASP's r²SCAN+rVV10 gave the saddles' heights over their two ends within 0.008 eV of this program's on average (1.0% of their mean size), and 0.04 eV at worst."], "search": "The learned potential PET-MAD relaxed 73 starts, and then 32 changes to the lowest. Some were set aside, as it broke up (4 starts); it bonded to a spectator (3 starts); a spectator broke up (2 starts). Another learned potential relaxed the lowest again. DFT relaxed 4 of the proposed structures.", "reaction": "CH4(g) + H2O(g) → CHOH* + 2 H2(g)", "its_energy_eV": {"covered": {"rev-vdW-DF2": 1.1, "r²SCAN+rVV10": 1.16, "optB88-vdW": 1.04, "RPBE": 1.85, "range": "0.81 eV, 63% of their mean size (0.12 eV without RPBE)", "signs": "agree"}, "clean": {"rev-vdW-DF2": 0.93, "r²SCAN+rVV10": 0.97, "optB88-vdW": 0.92, "RPBE": 1.55}}, "rise_from_the_clean_face_eV": {"rev-vdW-DF2": 0.17, "r²SCAN+rVV10": 0.2, "optB88-vdW": 0.12, "RPBE": 0.3, "range": "0.18 eV, 91% of their mean size (0.08 eV without RPBE)", "signs": "agree"}, "in_rev-vdW-DF2": {"bonded": "C to 1 Ir", "bonded_on_the_clean_face": "C to 1 Ir", "bonds_to_the_slab_Å": {"C1–Ir(s)": [1.9]}, "own_bonds_Å": {"C1–H2": 1.1, "C1–O3": 1.32, "O3–H4": 1.0}, "bader_charge_e": 0.04, "bader_charges_e": {"C1": 0.53, "H2": 0.05, "O3": -1.09, "H4": 0.54}, "work_function_eV": {"the_layer_alone": 4.01, "with_it": 3.91}, "wavenumbers_cm-1": "55 102 116 341 644 684 906 1178 1225 1380 2957 3059", "to_the_nearest_spectators_Å": ["O3–H(l) 3.00", "H2–H(l) 3.14", "C1–H(l) 4.55"], "structure_Å": "C1 0.00 0.00 1.95; H2 -0.34 -0.83 2.59; O3 0.38 1.00 2.73; H4 0.67 1.75 2.12; Ir(s) 0.00 -0.07 0.06; H(l) 3.36 1.33 2.60; H(l) -1.96 -3.52 2.41; H(l) 3.30 -3.03 2.79"}, "notes": ["Some of the clean face's values are from a cell of another width."], "run_times": ["a search for a fragment's layers with the learned potential PET-MAD (241 atoms): 2,875 s on 16 vCPUs (AMD EPYC).", "anneals by molecular dynamics, and relaxations with a learned potential, and not DFT (189 atoms): 151 s on one shared H100.", "relaxations with a learned potential, and not DFT, 2 runs (189 to 193 atoms): 2 s each on one shared H100.", "rev-vdW-DF2 relaxation of a slab in our DFT code, 8 runs (189 to 193 atoms): 233 to 1,209 s each on 16 vCPUs (AMD EPYC, Intel Xeon).", "a run of our DFT code that needed more memory, 3 runs (189 to 193 atoms): 253 to 456 s each on 16 vCPUs (AMD EPYC, Intel Xeon).", "rev-vdW-DF2 single point on a slab in our DFT code, with a search for lower electronic states, 3 runs (189 to 193 atoms): 839 to 1,030 s each on 32 vCPUs (AMD EPYC).", "a search for a fragment's poses with the learned potential PET-MAD (154 atoms): 372 s on 16 vCPUs (Intel Xeon).", "a search for a fragment's poses among spectators with the learned potential PET-MAD (193 atoms): 893 s on 16 vCPUs (Intel Xeon).", "r²SCAN+rVV10 single point on a slab in our DFT code, with a search for lower electronic states, 2 runs (189 to 193 atoms): 792 to 1,055 s each on 16 vCPUs (AMD EPYC).", "optB88-vdW single point on a slab in our DFT code, with a search for lower electronic states, 2 runs (189 to 193 atoms): 238 to 331 s each on 16 vCPUs (AMD EPYC, Intel Xeon).", "RPBE single point on a slab in our DFT code, with a search for lower electronic states, 2 runs (189 to 193 atoms): 200 to 256 s each on 16 vCPUs (AMD EPYC).", "rev-vdW-DF2 single point on a slab in our DFT code, with a search for lower electronic states (189 atoms): 169 s on 16 vCPUs (AMD EPYC).", "rev-vdW-DF2 force constants of an adsorbate by finite differences in our DFT code (193 atoms): 1,342 s on 16 vCPUs (AMD EPYC)."]}